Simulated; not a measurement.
{"formula": "Y2P", "space_group": "Pnma", "property": "Bader charges", "method": {"name": "r²SCAN, with Bader's analysis of the density", "program": "our DFT code", "known_error": "In our tests on over 100 crystals, our DFT code's and VASP's mean charges of an element differed by 0.01 e in the median, and by about 0.3 e at most, in perchlorates, where our DFT code's match a calculation with all the electrons."}, "notes": ["Sites are numbered by element in the order of the structure's list, and are given only where an element's atoms differ by 0.05 e or more.", "A Bader charge is not an oxidation state: in a salt it's usually smaller, and in an alloy it also counts how the atoms share the space.", "Our own script averages the atoms' charges, and gives any maximum of the density on a bond between two like atoms of a non-metal or metalloid to those atoms.", "Electrons between the atoms, as in an electride, count as an atom's unless the density has a maximum there."], "caution": "The crystal's structure or ground state is in some doubt; see the notes after the results.", "values": {"mean_charges_e": {"Y": 1.08, "P": -2.15}, "charges_of_unlike_sites_e": {"Y1": 1.0, "Y2": 1.15}, "mean_basin_volumes_Å3": {"Y": 22.1, "P": 29.8}}, "structure": {"cell": {"a": 7.445, "b": 3.857, "c": 10.302}, "sites": [["Y", "4c", 0.028, 0.25, 0.1997], ["Y", "4c", 0.3213, 0.25, 0.9585], ["P", "4c", 0.1756, 0.25, 0.672]], "relaxed_in": "r²SCAN", "starting_structure": "a calculated one from the Alexandria database"}, "ground_state": {"method": "r²SCAN", "program": "our DFT code", "energy_above_hull_meV_per_atom": 94, "magnetic_order": "none"}, "notes_on_the_results": {"notes": ["The remaining notes are on the crystal's structure and ground state.", "Another structure of this formula, one from Alexandria in space group R-3m, lies 30 meV per atom below the crystal."]}, "run_times": {"this_property": ["Our DFT code, r²SCAN single point with Bader charges (12 atoms, 300 k-points): 16 s on 16 vCPUs (Intel Xeon)."]}}